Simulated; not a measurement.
{"formula": "Mg2TaPd3Sb3", "space_group": "Cc", "property": "relaxed structure and formation energy", "method": {"name": "r²SCAN", "program": "dft", "known_error": "On compounds other than oxides and halides in our tests, it missed measured formation enthalpies by 0.06 eV per atom and volumes by 1.6% on average. Its competing phases and elements may have used any of our builds. Put on one zero, their energies agreed within 0.13 meV per atom in nine of ten, but about one magnetic run in fifty ended in another state."}, "notes": ["A learned potential took the relaxation's first steps, and DFT finished it. No distortion of lower symmetry was looked for, except any that an order of spins or orbitals brings, so the crystal may be unstable against one.", "The values with spin–orbit coupling rest on a further run, with no atom moved. All the others leave it out.", "The hull is built from a list of measured and predicted phases of these elements, in the same method. Most of those were relaxed by a learned potential and then loosely by DFT, which in a few left the potential's cell as it was.", "In our tests the cohesive energies of 22 transition metals missed by 0.4 eV per atom on average, and a compound carries its elements' errors in proportion.", "A label such as Mg1 counts that element's sites, in the structure's order.", "Our list of phases has no other structure of this formula, so none was compared."], "caution": "Some of these results are doubtful; see the notes after them.", "structure": {"cell": {"a": 7.692, "b": 13.285, "c": 7.682, "beta": 109.58}, "sites": [["Mg", "4a", 0, 0.0835, 0], ["Mg", "4a", 0.0048, 0.2506, 0.5002], ["Ta", "4a", 0.0048, 0.4165, 0.0011], ["Pd", "4a", 0.3655, 0.4162, 0.1222], ["Pd", "4a", 0.3832, 0.2429, 0.6227], ["Pd", "4a", 0.3877, 0.076, 0.1342], ["Sb", "4a", 0.2469, 0.0834, 0.7545], ["Sb", "4a", 0.2554, 0.2466, 0.2496], ["Sb", "4a", 0.257, 0.4133, 0.7482]], "relaxed_in": "r²SCAN", "before_relaxation": {"source": "a calculated one from the Open Quantum Materials Database", "space_group": "Cc", "cell": {"a": 7.73, "b": 13.346, "c": 7.708, "beta": 109.54}, "sites": [["Mg", "4a", 0, 0.0836, 0], ["Mg", "4a", 0.004, 0.2504, 0.5], ["Ta", "4a", 0.004, 0.4163, 0.0006], ["Pd", "4a", 0.367, 0.4164, 0.1227], ["Pd", "4a", 0.3816, 0.2441, 0.6229], ["Pd", "4a", 0.3857, 0.0772, 0.1323], ["Sb", "4a", 0.2471, 0.0831, 0.7532], ["Sb", "4a", 0.2543, 0.2471, 0.2492], ["Sb", "4a", 0.2553, 0.4138, 0.7483]]}}, "values": {"formation_energy_eV_per_atom": -0.563, "energy_above_hull_meV_per_atom": 0, "cohesive_energy_eV_per_atom": 4.04, "band_gap_eV": 0.47, "gap_is_direct": false, "least_direct_gap_eV": 0.66, "density_g_per_cm3": 8.21, "volume_Å3_per_atom": 20.54, "magnetic_order": "none", "formation_energy_with_spin_orbit_eV_per_atom": -0.56, "band_gap_with_spin_orbit_eV": 0.46, "least_direct_gap_with_spin_orbit_eV": 0.64, "dimensions_of_bonding": 3, "is_polar": true, "nearest_neighbours_Å": {"Ta–Pd": 2.61, "Pd–Sb": 2.68, "Mg–Pd": 2.73}, "neighbours": {"Mg1 and Mg2": "4 Pd at 2.73 to 2.81 Å and 6 Sb at 3.09 to 3.15 Å", "Ta": "4 Pd (2 at 2.61, 1 at 2.64 and 1 at 2.66 Å) and 6 Sb at 3.10 to 3.21 Å", "Pd1 and Pd2": "1 Ta at 2.61 Å, 4 Sb at 2.70 to 2.76 Å and 3 Mg at 2.73 to 2.76 Å", "Pd3": "2 Ta at 2.64 and 2.66 Å, 4 Sb (2 at 2.68 and 2 at 2.75 Å) and 2 Mg at 2.79 and 2.81 Å", "Sb1, Sb2 and Sb3": "4 Pd at 2.68 to 2.76 Å, 4 Mg at 3.09 to 3.15 Å and 2 Ta at 3.10 to 3.21 Å"}, "lowest_mixture_of_other_formulas": [{"formula": "MgPdSb", "space_group": "F-43m", "share_of_atoms": 0.667, "formation_energy_eV_per_atom": -0.668, "structure_is_from": "the Materials Project"}, {"formula": "Ta5Sb4", "space_group": "I4/m", "share_of_atoms": 0.143, "formation_energy_eV_per_atom": -0.208, "structure_is_from": "the Materials Project"}, {"formula": "PdSb", "space_group": "P6_3/mmc", "share_of_atoms": 0.095, "formation_energy_eV_per_atom": -0.429, "structure_is_from": "the Materials Project"}, {"formula": "TaPd2", "space_group": "Immm", "share_of_atoms": 0.095, "formation_energy_eV_per_atom": -0.456, "structure_is_from": "the Materials Project"}], "energy_above_that_mixture_meV_per_atom": -4}, "notes_on_the_results": {"notes": ["With a gap as narrow as this crystal's, r²SCAN can put the wrong valley lowest, as it does in Ge.", "The formation energy is relative to hcp Mg, bcc Ta, fcc Pd (ferromagnetic in r²SCAN, unlike the real metal; the moments lower that metal by about 10 meV per Pd atom) and rhombohedral Sb.", "No moments survive from a start with parallel spins.", "The band gap is indirect, from Γ to a point near k = (0.44, 0, −0.44). The least direct gap lies at the zone-boundary point k = (0, 1, 0). Here k is in the reciprocal axes of the conventional cell.", "Without spin–orbit coupling, a narrow gap in r²SCAN of a compound of Sb, Te, Hg or Tl can be too wide as well as too narrow."]}, "run_times": {"relaxation_and_ground_state": ["The learned potential PET-MAD, first guess at the structure, which DFT may not use (18 atoms): 11 s on 4 vCPUs (AMD EPYC).", "r²SCAN single point, 2 runs (18 atoms): 27 s (32 k-points) and 34 s (3×3×3 k-mesh, spin-polarised) on 4 vCPUs (AMD EPYC).", "r²SCAN single point, 2 runs (18 atoms): 18 s (128 k-points) and 18 s (96 k-points) on 16 vCPUs (AMD EPYC).", "r²SCAN relaxation (18 atoms, 60 k-points, 6 steps): 29 s on 16 vCPUs (AMD EPYC).", "r²SCAN single point with band energies, 2 runs (18 atoms, 4×4×4 k-mesh): 20 s (bands at 36 k-points) and 31 s (bands at 94 k-points) on 16 vCPUs (AMD EPYC).", "r²SCAN+SOC single point with band energies (18 atoms, 32 k-points, bands at 12 k-points): 35 s on 16 vCPUs (AMD EPYC).", "Together these used 45 vCPU-minutes."]}}